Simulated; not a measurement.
{"formula": "NbVMn4", "space_group": "F-43m", "property": "a calculation that gave no result", "of": {"calculation": "magnetocrystalline anisotropy", "settings": {"functional": "r2SCAN", "self-consistent": false}}, "method": {"name": "magnetocrystalline anisotropy, for the crystal as relaxed in r²SCAN", "program": "dft"}, "notes": ["The remaining notes are on the crystal's structure and ground state.", "r²SCAN can give a metal moments that are too large, or that the real one lacks, and can choose the wrong order."], "caution": "The crystal's structure or ground state is in some doubt; see the notes after the results.", "structure": {"cell": {"a": 6.918}, "sites": [["Nb", "4a", 0, 0, 0], ["V", "4c", 0.25, 0.25, 0.25], ["Mn", "16e", 0.6239, 0.6239, 0.6239]], "relaxed_in": "r²SCAN", "starting_structure": "a calculated one from the Alexandria database"}, "ground_state": {"method": "r²SCAN", "program": "dft", "energy_above_hull_meV_per_atom": 148, "magnetic_order": "antiferromagnetic"}, "notes_on_the_results": {"notes": ["The anisotropy is not settled, since the spins' response to spin–orbit coupling comes out unstable. An unstable response may be the method's fault, or the calculated collinear order may be no minimum.", "The remaining notes are on the crystal's structure and ground state.", "In its magnetic order, a distortion shifts atoms by up to 0.04 Å, which is averaged out in the structure that is given."]}, "run_times": {"this_calculation": ["r²SCAN single point with force-theorem magnetic anisotropy, stopped by an error, 3 runs (12 atoms, 256 k-points, spin-polarised): 30 s to 1.9 min each on 16 vCPUs, summing to 3.4 min."]}}